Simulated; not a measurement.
{"formula": "K(NH3)OH", "space_group": "C2/m", "property": "spin–orbit splittings at the band edges", "method": {"name": "r²SCAN with spin–orbit coupling", "program": "dft", "known_error": "In our tests on 11 semiconductors with no atom heavier than tellurium, r²SCAN's split-off energies were typically 5% under the measured ones (in Carrier and Wei, arXiv:cond-mat/0403409), while its gaps are usually too narrow, and its spin splittings have had only one test against measurement (Sakano et al., arXiv:1205.3005)."}, "notes": ["The bands, and so the gap, were made self-consistent with spin–orbit coupling, with no atom moved.", "The crystal has an inversion, which with time reversal keeps every level twofold, so no band's spins are split.", "Coordinates of k are in the reciprocal axes of the conventional cell.", "The remaining notes are on the crystal's structure and ground state.", "The gap in r²SCAN+rVV10 is typically 20 to 30% too narrow, by our tests."], "structure": {"cell": {"a": 8.43, "b": 4.877, "c": 7.887, "beta": 115.9}, "sites": [["K", "4i", 0.0915, 0, 0.3322], ["O", "4i", 0.2361, 0, 0.7049], ["N", "4i", 0.3643, 0, 0.1494], ["H", "4i", 0.3159, 0, 0.0059], ["H", "4i", 0.3641, 0, 0.7609], ["H", "8j", 0.1838, 0.3292, 0.8118]], "relaxed_in": "r²SCAN+rVV10", "starting_structure": "a calculated one from the Alexandria database"}, "values": {"r²SCAN_gap_without_the_coupling_eV": 4.53, "r²SCAN_gap_with_the_coupling_eV": 4.53, "valence_top_at": "zone-boundary point k = (0.5, 0.5, −0.5)", "conduction_bottom_at": "Γ", "valence_spin_splitting_meV": 0, "valence_spin_splitting_coefficient_α_eV_Å": 0, "conduction_spin_splitting_meV": 0, "conduction_spin_splitting_coefficient_α_eV_Å": 0}, "ground_state": {"method": "r²SCAN+rVV10", "program": "dft", "energy_above_hull_meV_per_atom": 12, "magnetic_order": "none"}, "notes_on_the_results": {"notes": ["Without the coupling, neither edge is a threefold level that lies clear of the other bands, so no split-off energy is given."]}, "run_times": {"this_property": ["r²SCAN single point, 2 runs (14 atoms): 12 s (75 k-points) and 28 s (288 k-points) on 4 vCPUs (Intel Xeon).", "r²SCAN single point with band energies (14 atoms, 75 k-points, bands at 129 k-points): 5 s on 16 vCPUs (Intel Xeon).", "r²SCAN single point with band energies, 2 runs (14 atoms, 75 k-points): 15 s (bands at 15 k-points) and 21 s (bands at 42 k-points) on 4 vCPUs (Intel Xeon).", "r²SCAN+SOC single point with band energies (14 atoms, 75 k-points, with a search for the band edges over many further k-points): 7 s on 16 vCPUs (Intel Xeon).", "Together these used 8.3 vCPU-minutes."]}}